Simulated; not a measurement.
{"formula": "AuIn3Sn", "space_group": "C2/m", "property": "band gap", "method": {"name": "HSE06, without phonons or spin–orbit coupling", "program": "dft", "known_error": "In our tests HSE06 closed several narrow gaps, of up to 0.3 eV, and an optical one of 0.75 eV. A zero can also be false where the real crystal has a lower symmetry."}, "notes": ["The remaining notes are on the crystal's structure and ground state.", "r²SCAN puts grey tin, the reference for Sn, about 0.1 eV per atom too far below white tin, the metal (against the real difference in Mehl et al., arXiv:2010.07168). So a metal's formation energy can be about 0.1 eV too high for each Sn atom, as our fit to measured intermetallics also finds, with a wide scatter. That changes its energy above the hull only where elemental Sn is a competing phase."], "structure": {"cell": {"a": 10.88, "b": 8.909, "c": 6.638, "beta": 127.11}, "sites": [["Au", "4i", 0.2428, 0, 0.358], ["In", "4i", 0.4507, 0, 0.2196], ["In", "8j", 0.2273, 0.303, 0.2488], ["Sn", "4i", 0.0628, 0, 0.8096]], "relaxed_in": "r²SCAN", "starting_structure": "a calculated one from the Alexandria database"}, "values": {"band_gap_eV": 0.0, "band_gap_with_spin_orbit_eV": null}, "ground_state": {"method": "r²SCAN", "program": "dft", "energy_above_hull_meV_per_atom": 123, "band_gap_eV": 0.0, "band_gap_with_spin_orbit_eV": 0.0, "magnetic_order": "none"}, "notes_on_the_results": {"notes": ["HSE06 with spin–orbit coupling wasn't run, since so plain a metal would have no gap with it either."]}, "run_times": {"this_property": ["HSE06 single point with band energies (10 atoms, 60 k-points, bands at 11 k-points): 39 s on 16 vCPUs (AMD EPYC)."]}}